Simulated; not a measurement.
{"formula": "La2Ag3Al", "space_group": "Cm", "property": "electric field gradients and quadrupole couplings", "method": {"name": "r²SCAN", "program": "dft", "known_error": "In our tests on 74 crystals, 83 quadrupole couplings of various elements lay typically 10% from the measured ones, and within 25% four times in five, though small ones can be far off."}, "notes": ["The gradients are for atoms at rest. Vzz is the tensor's principal value of largest size. A coupling is the size of eQVzz/h, for the isotope's tabulated quadrupole moment Q (Stone, IAEA, INDC(NDS)-0833, 2021). A site's number counts its element's sites in the structure's order."], "caution": "Some of these results are doubtful; see the notes after them.", "structure": {"cell": {"a": 10.87, "b": 4.732, "c": 7.522, "beta": 131.26}, "sites": [["La", "2a", 0, 0, 0], ["La", "2a", 0.0795, 0, 0.5852], ["Ag", "2a", 0.3654, 0, 0.5716], ["Ag", "2a", 0.3891, 0, 0.1866], ["Ag", "2a", 0.7019, 0, 0.0135], ["Al", "2a", 0.712, 0, 0.4042]], "relaxed_in": "r²SCAN", "starting_structure": "a guess, made by putting other elements into another crystal's structure, and relaxing or resizing it with learned potentials"}, "values": {"sites": {"La1": {"Vzz_1e21_V_per_m2": 6.56, "asymmetry": 0.02, "isotope": "139La", "quadrupole_coupling_size_MHz": 32.7, "highest_NQR_line_MHz": 7.0}, "La2": {"Vzz_1e21_V_per_m2": 3.96, "asymmetry": 0.62, "isotope": "139La", "quadrupole_coupling_size_MHz": 19.7, "highest_NQR_line_MHz": 4.05}, "Ag1": {"Vzz_1e21_V_per_m2": 13.2, "asymmetry": 0.43}, "Ag2": {"Vzz_1e21_V_per_m2": 8.39, "asymmetry": 0.94}, "Ag3": {"Vzz_1e21_V_per_m2": -6.18, "asymmetry": 0.8}, "Al": {"Vzz_1e21_V_per_m2": 1.27, "asymmetry": 0.01, "Vzz_axis": "at 87° to its shortest bond (to Ag)", "isotope": "27Al", "quadrupole_coupling_size_MHz": 4.48, "highest_NQR_line_MHz": 1.35}}}, "ground_state": {"method": "r²SCAN", "program": "dft", "energy_above_hull_meV_per_atom": 16, "magnetic_order": "none"}, "notes_on_the_results": {"notes": ["By Löwdin's projections, Al's p orbital along the axis of Vzz holds 0.87 electrons, and the two across it 0.90 each on average. These counts move charge from anions to cations, so they compare only between sites with like neighbours, and to about 0.03 electron. In our tests an imbalance of under 0.2 electron followed the gradient poorly.", "At La1, La2, Ag1, Ag2 and Ag3, a coarser mesh of k-points may change the gradient by up to a quarter, or by 0.04 × 10²¹ V/m² where it is small.", "Where the asymmetry is near 1, Vzz's sign and axis say little."]}, "run_times": {"this_property": ["r²SCAN single point with electric field gradients, 2 runs (6 atoms): 18 s (1,296 k-points) and 39 s (2,808 k-points) on 16 vCPUs (AMD EPYC).", "r²SCAN single point (6 atoms, 648 k-points): 54 s on 4 vCPUs (AMD EPYC).", "Together these used 19 vCPU-minutes."]}}